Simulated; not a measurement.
{"material": "amorphous TiO₂", "defect": "Si in place of Ti", "method": "These results are calculated by density functional theory, in the hybrid HSE06 unless a key names another functional. The film is modelled by 6 periodic cells, with no surface, which were chosen from 8 for a low energy and a wide gap. First the learned potential PET-MAD-S 1.6 quenched them from the melt at about 50 K/ps, with springs to keep hot anions from pairing. r²SCAN then aged each by keeping whichever of over 100 local disturbances lowered it, and r²SCAN+rVV10 relaxed it to zero stress. Plain r²SCAN then relaxed its atoms once more. Each site is a random Ti atom of a cell. The film only relaxes about the defect, and isn't melted or annealed with it, so an impurity that was there during growth may be bonded otherwise. Our plane-wave PAW DFT code relaxed each charge at fixed volume and spin, first in r²SCAN (500 eV) from distorted starts and from the neighbouring charges' structures, and then in HSE06 (450 eV) from the best of those, at Γ. Spin–orbit coupling and zero-point motion are left out. Charged cells have Kumagai and Oba's correction, and vertical levels that of Gake et al., both in our own code, with the film's dielectric constants from perturbation theory in r²SCAN, at Γ in one to three of its cells.", "known_error": "In our tests, mostly on vacancies, H and main-group guests in oxides and nitrides, a site's thermodynamic level in HSE06 moved by 0.05 eV in VASP at the same structures (root mean square), by 0.2 in a cell four times as large, and by 0.2 with 60% more starts, which moved a mean of six sites by 0.1. Most hardly moved, and a few by 1 eV or more. Those starts moved HSE06's vertical levels by 0.4 eV, and formation energies in both HSE06 and r²SCAN by 0.2, apart from two sites in Si₃N₄. Where we compared them, HSE06's gaps of such cells lay from about 1.5 eV under measured ones (SiO₂ and AlN) to about 1 over (Nb₂O₅), so whether a level near an edge is in a real film's gap isn't settled.", "check_against_measurements": "In HSE06, eleven vertical levels in amorphous oxides were 0.9 eV from measured absorption, photoemission and detrapping energies (root mean square), which misses our bar of 0.6, though an absorption also has the attraction that these leave out. The error in a change was 1.2 eV, against 2.1 for predicting none. HSE06's thermodynamic levels in two silicate glasses failed against redox potentials in melts: under 80% of pairs were in order, and changes were worse than predicting none. A melt compensates each charge and these cells don't, and the errors follow the defect's charge, by about 1 eV for each unit.", "definitions": "A level is the Fermi level at which two relaxed charges are equal in energy, whatever barrier lies between them. A vertical level keeps the atoms of its first charge, and has no attraction between electron and hole. Each method's edges are its own highest filled and lowest empty levels of the same cell with nothing added. They can be tail states, and they and the film's own traps can lie on the miscoordinated atoms that a fast quench leaves. U is the level at which a charge gains an electron less that at which it loses one. It is given only at sites where every carrier is on or beside the defect, and the spin on the Si changes in both steps with no bond between anions made or broken, so its mean needn't be the difference of the mean levels. A carrier counts as spread if under about half of it lies in a sphere of 15 atoms' volume. So small a cell can't hold a shallow, hydrogen-like state. A state with no unpaired electron is spin-restricted. Each method has its own state of each charge, which is the lowest that it found, except that one with a spread carrier has to be 0.7 eV lower to count, and one with a carrier trapped elsewhere 0.5 eV. Charges that weren't tried can be lower, as the film itself can trap further carriers. A bond is any contact within 0.45 Å of the covalent radii's sum that no third atom bridges at over 80°. Formation energies have the Fermi level at the method's own valence edge, and exchange atoms with Si and ω-Ti. They leave out what the glass itself gained, where undoing the defect shows a gain. If the Si held all the change, its formal valence would be the charge plus 4.", "charges_tried": ["+1", "0", "−1", "−2"], "sites": 6, "levels": [{"charges": "+1/0", "above_valence_edge_in_hse06_ev": {"mean": 1.03, "standard_deviation": 0.14, "sites": 6}, "below_conduction_edge_in_hse06_ev": {"mean": 3.22, "standard_deviation": 0.13, "sites": 6}, "above_valence_edge_by_site_in_hse06_ev": [1.28, 0.9, 1.01, 0.93, 1.07, 0.97], "above_valence_edge_where_all_carriers_are_on_or_beside_the_defect_in_hse06_ev": {"mean": 0.97, "standard_deviation": 0.07, "sites": 4}, "above_valence_edge_in_r2scan_ev": {"mean": 0.28, "standard_deviation": 0.08, "sites": 6}, "notes_on_hse06": ["At 4 of the 6 sites the spin changes on the atoms beside the Si, and hardly on the Si itself.", "At 2 of the 6 sites a carrier lies mainly on the film's atoms beyond the defect's first neighbours at charge +1, in a trap that the film has anyway or that the defect made."]}, {"charges": "0/−1", "above_valence_edge_in_hse06_ev": {"mean": 3.54, "standard_deviation": 0.08, "sites": 6}, "below_conduction_edge_in_hse06_ev": {"mean": 0.7, "standard_deviation": 0.08, "sites": 6}, "above_valence_edge_by_site_in_hse06_ev": [3.51, 3.56, 3.6, 3.46, 3.66, 3.45], "above_valence_edge_in_r2scan_ev": {"mean": 2.9, "standard_deviation": 0.06, "sites": 6}, "notes_on_hse06": ["At all 6 sites a carrier lies mainly on the film's atoms beyond the defect's first neighbours at charge −1, in a trap that the film has anyway or that the defect made."]}, {"charges": "−1/−2", "above_valence_edge_in_hse06_ev": {"mean": 3.74, "standard_deviation": 0.07, "sites": 6}, "below_conduction_edge_in_hse06_ev": {"mean": 0.5, "standard_deviation": 0.09, "sites": 6}, "above_valence_edge_by_site_in_hse06_ev": [3.72, 3.76, 3.68, 3.83, 3.67, 3.81], "above_valence_edge_in_r2scan_ev": {"mean": 3.04, "standard_deviation": 0.08, "sites": 6}, "notes_on_hse06": ["At all 6 sites a carrier lies mainly on the film's atoms beyond the defect's first neighbours at charge −1 and −2, in a trap that the film has anyway or that the defect made."]}], "vertical_levels": [{"from_charge": "+1", "to_charge": "0", "above_valence_edge_in_hse06_ev": {"mean": 2.55, "standard_deviation": 0.28, "sites": 4}, "below_conduction_edge_in_hse06_ev": {"mean": 1.68, "standard_deviation": 0.3, "sites": 4}, "above_valence_edge_by_site_in_hse06_ev": [null, 2.44, null, 2.23, 2.64, 2.88], "notes_on_hse06": ["At 2 of the 6 sites there is no value, as a carrier lay away from the defect, the orbital nearest the gap wasn't the defect's, the changed state wasn't found on it, or a calculation failed. The mean leaves such sites out."]}], "states_in_hse06": [{"charge": "+1", "sites_by_where_its_carriers_lie": {"on or beside the defect": 4, "some trapped elsewhere in the film": 2}, "sites_where_it_is_the_lowest_of_the_charges_tried_somewhere_in_the_gap": 6, "sites_by_unpaired_electrons": {"1": 6}, "sites_by_element_with_most_spin": {"O": 6}, "the_guests_spin_and_bonds_are_of": "the 4 of these sites with no carrier elsewhere", "spin_on_the_added_Si_where_the_state_has_unpaired_electrons": {"mean": -0.01, "standard_deviation": 0.0, "sites": 4}, "bonds_of_the_added_Si": {"O": {"mean_number": 5.0, "mean_length_angstrom": 1.72}}, "formation_energy_in_r2scan_ev": {"mean": 1.25, "standard_deviation": 0.31, "sites": 6}}, {"charge": "0", "sites_where_it_is_the_lowest_of_the_charges_tried_somewhere_in_the_gap": 6, "sites_by_unpaired_electrons": {"0": 6}, "bonds_of_the_added_Si": {"O": {"mean_number": 5.0, "mean_length_angstrom": 1.73}}, "formation_energy_in_r2scan_ev": {"mean": 1.54, "standard_deviation": 0.28, "sites": 6}}, {"charge": "−1", "sites_by_where_its_carriers_lie": {"some trapped elsewhere in the film": 6}, "sites_where_it_is_the_lowest_of_the_charges_tried_somewhere_in_the_gap": 6, "sites_by_unpaired_electrons": {"1": 6}, "sites_by_element_with_most_spin": {"Ti": 6}, "spin_on_the_added_Si_where_the_state_has_unpaired_electrons": {"mean": 0.0, "standard_deviation": 0.0, "sites": 6}, "bonds_of_the_added_Si": {"O": {"mean_number": 5.0, "mean_length_angstrom": 1.73}}, "formation_energy_in_r2scan_ev": {"mean": 4.44, "standard_deviation": 0.27, "sites": 6}}, {"charge": "−2", "sites_by_where_its_carriers_lie": {"some trapped elsewhere in the film": 6}, "sites_where_it_is_the_lowest_of_the_charges_tried_somewhere_in_the_gap": 6, "sites_by_unpaired_electrons": {"2": 6}, "sites_by_element_with_most_spin": {"Ti": 6}, "spin_on_the_added_Si_where_the_state_has_unpaired_electrons": {"mean": 0.0, "standard_deviation": 0.0, "sites": 6}, "bonds_of_the_added_Si": {"O": {"mean_number": 5.0, "mean_length_angstrom": 1.73}}, "formation_energy_in_r2scan_ev": {"mean": 7.48, "standard_deviation": 0.24, "sites": 6}}], "film": {"cells": 6, "atoms_in_a_cell": {"O": 72, "Ti": 36}, "atoms_of_all_its_cells_by_number_of_bonds_in_r2scan": {"O": {"2": 92, "3": 292, "4": 48}, "Ti": {"4": 3, "5": 57, "6": 137, "7": 19}}, "density_in_r2scan_rvv10_g_per_cm3": 3.85, "static_dielectric_constant_in_r2scan": 33.0, "electronic_dielectric_constant_in_r2scan": 5.6, "gap_in_hse06_ev": 4.24, "gap_in_r2scan_ev": 2.98, "cells_found_to_trap_one_hole_stably_with_nothing_added_in_hse06": "6 of 6", "level_of_that_hole_above_valence_edge_in_hse06_ev": {"mean": 1.12, "standard_deviation": 0.08, "sites": 6}, "cells_found_to_trap_one_electron_stably_with_nothing_added_in_hse06": "6 of 6", "level_of_that_electron_above_valence_edge_in_hse06_ev": {"mean": 3.54, "standard_deviation": 0.08, "sites": 6}}, "run_times": ["a batch of r²SCAN relaxations in our DFT code, 99 runs (108 atoms): 12 to 738 s each on 16 vCPUs (AMD EPYC, Intel Xeon).", "a batch of HSE06 relaxations in our DFT code, 46 runs (108 atoms): 41 to 1,005 s each on 16 vCPUs (AMD EPYC, Intel Xeon).", "a batch of HSE06 single points in our DFT code, 4 runs (108 atoms): 37 to 43 s each on 16 vCPUs (AMD EPYC)."]}